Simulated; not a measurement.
{"material": "amorphous SiO₂/largely crystalline HfO₂ with an oxide layer of 50% Hg and 50% Lu", "family": "dipole layers between amorphous silica and largely crystalline hafnia", "design": {"dopant": "Lu", "codopant": "Hg", "share": 50}, "added_cations_1e14_per_cm2": {"Hg": 3.63, "Lu": 3.63}, "method": "Learned potentials made this structure. NEP89 quenched the two films, and PET-MAD relaxed them, and then, with every mass set to 25 u, melted the middle of the stack at 5000 K, held it at 3200 K for 4.5 ps, cooled it to 1400 K in 9 ps and then to 100 K, and relaxed it. r²SCAN at 500 eV (PAW, Γ point, dipole correction) then relaxed it for up to 12 steps, towards 0.12 eV/Å. Atoms tagged 0 stayed where the potentials put them, and those tagged 2 moved as one body. The undoped stacks' and crystalline oxides' values were calculated beforehand in the DFT code, with the same PAW files. A threshold shift is the vacuum step of a blank, which is the same stack with a layer of HfO₂, less this stack's.", "check_against_measurements": "This method missed its check: for six elements, differences between mean shifts were 0.32 V off, where 0.25 was allowed and predicting no change gives 0.44. That supports a large change's direction, and not its size. The other quantities are unchecked. No measured shift was compared for Hg. No measured shift was compared for Lu.", "limits": "There is no silicon channel, gate metal or fixed charge, and the layer was put at the interface by hand. The potentials have no explicit long-range electrostatics. PET-MAD's energies favour large dipoles more than r²SCAN's do, so it probably exaggerates differences between layers. The slab's free faces can set its gap. The melt's height is fixed by an assumed volume for each oxide, which the added thickness mostly repeats.", "note": "This is one small glass. Its step scatters from glass to glass by 0.6 to 1.2 V, depending on the layer, so only the mean of many is a prediction. A state's shares are as the DFT code divides it among the atoms, and another division would give other shares.", "zero_of_the_shifts": "The blank only adds HfO₂ to HfO₂, which should shift nothing, yet its vacuum step lies 0.26 ± 0.05 V from that of the stack with no layer, for an unknown cause. So the zero of these shifts is unsure by about that much, and those from the blank were mostly more negative than the measured ones.", "r2SCAN": {"vacuum_step_hafnia_less_silica_eV": -0.518, "slab_gap_eV": 1.688, "highest_filled_state_shares": {"Si": 0.0, "O": 0.95, "Hf": 0.05, "Hg": 0.0, "Lu": 0.0}, "lowest_empty_state_shares": {"Si": 0.02, "O": 0.46, "Hf": 0.03, "Hg": 0.49, "Lu": 0.01}, "threshold_shift_V": -0.749, "largest_force_left_eV_per_angstrom": 0.525, "dopants": {"Hg": {"effective_coordination_number": 2.93, "oxygen_bond_angstrom": 2.158, "share_of_its_oxygens_on_Si": 0.64, "share_of_its_oxygens_on_Hf": 0.27}, "Lu": {"effective_coordination_number": 5.28, "oxygen_bond_angstrom": 2.208, "share_of_its_oxygens_on_Si": 0.56, "share_of_its_oxygens_on_Hf": 0.44}}, "Si_O_Si_bridges": 41, "oxygens_on_one_Si": 14, "O_O_bonds": 0}, "structure_from_the_learned_potentials": {"cell_angstrom": [10.5, 10.5, 29.0], "elements": "Si O Si O O O O O O Si O O Si O O O Si O O O Si O O O Si O O O O O Si O Si Si Si Si Si Si O O O O O Si Si O O O Si O O Si O Si Si O O Si O Si O O O O Si O O O O O Si O O O O Hf O O O O Hf O O Hf O Hf Hf O O O O O Hf O Hf O Hf O Hf Hf Hf O Hf O Hf O Hf O Hf O O Hf O O Hf O Hf O O O O O O Hf Hf Hf Hf O O O O Hf O O O O O O O O O Hf O O Hg Lu O O Hg Lu Hg O O Lu O O O Lu O O Hg O", "tags": "110101100111101110000000111110101111000111001001001010011001101110010001122221121222121211112112111212122211222112112211121112211222222211112212111111111111111111", "positions_angstrom": [[8.734, 2.036, 11.663], [6.855, 10.378, 17.32], [9.562, 9.841, 6.578], [0.222, 6.138, 11.099], [8.583, 8.67, 5.97], [0.258, 8.344, 12.349], [5.883, 2.585, 12.934], [3.155, 3.699, 8.134], [9.185, 4.072, 5.874], [5.826, 2.962, 14.542], [2.68, 10.396, 10.302], [1.318, 1.322, 11.988], [7.91, 7.616, 9.687], [2.905, 9.26, 7.866], [2.796, 6.47, 12.487], [3.924, 1.585, 11.706], [2.828, 9.01, 9.491], [1.441, 1.63, 7.569], [7.373, 2.01, 6.053], [2.531, 6.176, 7.583], [7.741, 3.559, 6.504], [5.068, 5.57, 7.863], [2.299, 7.861, 5.643], [6.284, 1.317, 8.324], [2.739, 0.496, 11.799], [1.694, 2.945, 9.9], [9.415, 8.156, 9.97], [5.222, 6.6, 11.58], [5.201, 9.145, 12.44], [8.574, 0.166, 7.595], [5.373, 8.155, 11.151], [7.752, 3.458, 8.16], [3.836, 5.741, 11.525], [6.809, 2.529, 9.263], [4.903, 2.87, 11.673], [5.531, 0.546, 16.599], [7.122, 0.737, 7.068], [2.515, 6.272, 5.966], [0.587, 4.054, 7.589], [2.527, 10.002, 13.061], [8.473, 3.292, 12.665], [3.398, 5.626, 9.958], [2.121, 0.061, 5.665], [1.067, 1.28, 6.0], [8.694, 3.622, 14.274], [4.037, 5.784, 5.489], [10.129, 0.573, 5.666], [1.545, 8.125, 9.916], [3.575, 5.255, 8.418], [0.416, 9.106, 7.09], [5.587, 3.123, 10.173], [7.108, 8.424, 6.669], [9.961, 2.74, 10.771], [5.492, 5.781, 6.303], [1.964, 9.177, 6.54], [6.902, 8.411, 10.692], [4.273, 8.429, 9.977], [1.657, 3.068, 8.305], [7.347, 8.009, 8.229], [1.011, 2.793, 11.347], [7.716, 6.032, 9.822], [6.373, 9.893, 6.51], [1.201, 3.892, 12.434], [4.114, 4.221, 11.994], [0.245, 7.733, 10.843], [0.985, 2.749, 5.291], [1.237, 5.369, 5.418], [7.7, 1.89, 10.435], [6.233, 7.219, 6.037], [6.572, 4.59, 5.977], [0.334, 4.105, 5.988], [7.165, 3.837, 14.853], [2.856, 6.397, 17.72], [2.387, 8.239, 21.888], [0.624, 3.306, 23.704], [4.136, 7.125, 22.175], [5.882, 5.719, 21.69], [8.606, 9.729, 14.521], [4.112, 6.934, 20.036], [7.64, 0.499, 23.64], [6.012, 0.526, 19.536], [4.132, 3.31, 23.702], [0.63, 0.496, 23.646], [4.13, 1.874, 22.177], [0.358, 1.883, 20.084], [0.636, 7.122, 22.182], [9.187, 5.581, 19.476], [7.628, 3.308, 23.7], [7.631, 1.657, 20.052], [7.672, 7.018, 20.037], [4.912, 4.607, 17.656], [4.544, 3.816, 14.938], [9.378, 4.458, 23.277], [2.36, 1.368, 18.25], [5.776, 5.543, 19.397], [2.374, 0.462, 21.692], [0.572, 9.178, 17.127], [4.327, 4.322, 20.044], [0.784, 2.737, 18.269], [2.378, 4.457, 23.277], [2.439, 5.781, 19.627], [5.88, 2.99, 21.882], [3.433, 5.076, 16.095], [4.128, 5.749, 23.643], [0.626, 1.872, 22.175], [4.142, 8.557, 23.704], [7.676, 8.242, 18.377], [0.623, 6.593, 20.014], [5.881, 4.459, 23.271], [7.636, 8.558, 23.701], [5.886, 8.242, 21.88], [4.123, 8.113, 17.518], [0.36, 10.484, 15.675], [9.379, 5.718, 21.696], [3.829, 3.05, 18.561], [0.435, 7.694, 15.94], [9.389, 9.71, 23.273], [9.389, 8.24, 21.888], [5.938, 7.271, 17.989], [2.417, 9.069, 17.913], [7.594, 9.656, 19.782], [0.641, 8.555, 23.709], [9.183, 9.526, 17.736], [2.629, 10.426, 19.522], [9.376, 0.423, 19.531], [7.631, 1.874, 22.171], [5.889, 9.707, 23.272], [7.499, 4.554, 19.375], [2.474, 3.547, 17.025], [5.883, 0.465, 21.69], [7.627, 5.751, 23.649], [7.636, 7.125, 22.176], [4.132, 0.499, 23.645], [2.377, 2.986, 21.892], [9.384, 0.465, 21.685], [2.372, 5.714, 21.694], [9.51, 5.028, 14.434], [5.191, 1.61, 17.803], [9.335, 2.371, 15.014], [0.629, 9.851, 19.418], [0.63, 5.747, 23.654], [2.387, 9.708, 23.277], [4.176, 1.536, 20.104], [9.378, 2.992, 21.883], [6.972, 6.835, 15.166], [8.766, 0.675, 16.134], [9.015, 6.795, 17.855], [4.559, 9.814, 16.264], [6.965, 9.438, 13.449], [0.917, 5.781, 13.177], [9.174, 4.728, 10.298], [4.12, 7.148, 15.622], [1.697, 5.397, 15.158], [10.372, 5.75, 16.294], [1.998, 3.867, 19.443], [10.247, 4.49, 18.06], [5.997, 1.469, 15.303], [0.042, 10.126, 13.5], [4.539, 9.591, 19.141], [9.136, 0.669, 12.302], [3.48, 8.445, 14.134], [9.638, 1.591, 17.88]]}, "structure_after_r2SCAN": {"cell_angstrom": [10.5, 10.5, 29.0], "elements": "Si O Si O O O O O O Si O O Si O O O Si O O O Si O O O Si O O O O O Si O Si Si Si Si Si Si O O O O O Si Si O O O Si O O Si O Si Si O O Si O Si O O O O Si O O O O O Si O O O O Hf O O O O Hf O O Hf O Hf Hf O O O O O Hf O Hf O Hf O Hf Hf Hf O Hf O Hf O Hf O Hf O O Hf O O Hf O Hf O O O O O O Hf Hf Hf Hf O O O O Hf O O O O O O O O O Hf O O Hg Lu O O Hg Lu Hg O O Lu O O O Lu O O Hg O", "tags": "110101100111101110000000111110101111000111001001001010011001101110010001122221121222121211112112111212122211222112112211121112211222222211112212111111111111111111", "positions_angstrom": [[8.675, 2.227, 11.686], [6.952, 10.689, 17.054], [9.562, 9.841, 6.578], [0.368, 6.147, 10.705], [8.583, 8.67, 5.97], [0.168, 8.201, 12.214], [5.975, 2.791, 12.726], [3.155, 3.699, 8.134], [9.185, 4.072, 5.874], [5.833, 3.192, 14.293], [2.796, 10.546, 10.227], [1.276, 1.352, 11.921], [7.936, 7.643, 9.668], [2.905, 9.26, 7.866], [2.817, 6.589, 12.402], [3.899, 1.686, 11.796], [2.908, 9.121, 9.478], [1.441, 1.63, 7.569], [7.373, 2.01, 6.053], [2.531, 6.176, 7.583], [7.741, 3.559, 6.504], [5.068, 5.57, 7.863], [2.299, 7.861, 5.643], [6.284, 1.317, 8.324], [2.723, 0.584, 11.744], [1.685, 2.991, 9.9], [9.452, 8.217, 9.796], [5.262, 6.68, 11.558], [5.263, 9.248, 12.394], [8.574, 0.166, 7.595], [5.442, 8.235, 11.123], [7.752, 3.458, 8.16], [3.864, 5.845, 11.466], [6.773, 2.549, 9.248], [4.851, 2.97, 11.557], [5.612, 0.803, 16.317], [7.122, 0.737, 7.068], [2.515, 6.272, 5.966], [0.587, 4.054, 7.589], [2.461, 10.006, 12.927], [8.48, 3.649, 12.506], [3.408, 5.721, 9.922], [2.121, 0.061, 5.665], [1.067, 1.28, 6.0], [8.692, 4.094, 14.067], [4.037, 5.784, 5.489], [10.129, 0.573, 5.666], [1.604, 8.303, 9.912], [3.575, 5.255, 8.418], [0.416, 9.106, 7.09], [5.48, 3.165, 10.041], [7.108, 8.424, 6.669], [9.915, 2.711, 10.679], [5.492, 5.781, 6.303], [1.964, 9.177, 6.54], [6.982, 8.474, 10.697], [4.341, 8.52, 9.962], [1.657, 3.068, 8.305], [7.347, 8.009, 8.229], [0.938, 2.826, 11.31], [7.746, 6.079, 9.91], [6.373, 9.893, 6.51], [1.036, 3.961, 12.378], [4.07, 4.312, 11.92], [0.266, 7.758, 10.639], [0.985, 2.749, 5.291], [1.237, 5.369, 5.418], [7.6, 1.979, 10.507], [6.233, 7.219, 6.037], [6.572, 4.59, 5.977], [0.334, 4.105, 5.988], [7.083, 4.286, 14.59], [2.766, 6.73, 17.31], [2.476, 8.686, 21.51], [0.712, 3.753, 23.325], [4.224, 7.573, 21.797], [5.97, 6.166, 21.311], [8.601, 9.734, 14.534], [4.2, 7.373, 19.442], [7.729, 0.946, 23.262], [6.125, 0.924, 19.216], [4.22, 3.757, 23.324], [0.719, 0.944, 23.268], [4.218, 2.322, 21.799], [0.422, 2.335, 19.703], [0.724, 7.57, 21.804], [9.274, 6.039, 19.119], [7.716, 3.756, 23.321], [7.71, 2.083, 19.649], [7.718, 7.432, 19.652], [5.008, 5.018, 17.284], [4.548, 4.01, 14.707], [9.467, 4.906, 22.898], [2.415, 1.745, 17.909], [5.911, 5.924, 19.12], [2.463, 0.91, 21.313], [0.703, 9.743, 16.786], [4.424, 4.724, 19.665], [0.831, 3.149, 17.884], [2.466, 4.905, 22.898], [2.478, 6.131, 19.249], [5.968, 3.437, 21.503], [3.358, 5.368, 15.74], [4.217, 6.197, 23.265], [0.714, 2.319, 21.796], [4.231, 9.005, 23.325], [7.785, 8.74, 18.022], [0.7, 7.006, 19.622], [5.969, 4.907, 22.892], [7.724, 9.006, 23.323], [5.975, 8.69, 21.502], [4.173, 8.383, 17.39], [0.386, 11.012, 15.326], [9.467, 6.166, 21.318], [3.894, 3.391, 18.22], [0.567, 8.282, 15.539], [9.477, 10.158, 22.894], [9.478, 8.687, 21.51], [6.167, 7.559, 17.463], [2.54, 9.456, 17.563], [7.71, 10.065, 19.485], [0.729, 9.002, 23.331], [9.314, 9.942, 17.427], [2.729, 10.831, 19.194], [9.478, 0.856, 19.196], [7.72, 2.322, 21.792], [5.977, 10.155, 22.894], [7.612, 4.966, 18.911], [2.522, 3.87, 16.675], [5.972, 0.913, 21.311], [7.715, 6.198, 23.27], [7.724, 7.573, 21.798], [4.221, 0.946, 23.267], [2.466, 3.434, 21.513], [9.473, 0.912, 21.307], [2.461, 6.161, 21.315], [9.401, 5.547, 14.23], [5.237, 1.931, 17.437], [9.284, 2.932, 14.918], [0.751, 10.281, 19.055], [0.718, 6.194, 23.275], [2.476, 10.155, 22.899], [4.257, 1.932, 19.727], [9.466, 3.44, 21.505], [6.485, 6.072, 15.733], [8.786, 1.097, 15.792], [9.065, 7.242, 17.461], [4.699, 10.041, 15.961], [6.995, 9.524, 13.415], [0.839, 5.985, 12.856], [9.282, 4.743, 10.012], [4.437, 7.27, 15.396], [1.673, 5.769, 14.831], [10.476, 6.312, 16.01], [2.105, 4.231, 19.066], [10.361, 4.959, 17.723], [6.168, 1.751, 15.054], [0.03, 10.053, 13.396], [4.668, 9.941, 18.814], [9.074, 0.963, 12.534], [3.487, 8.537, 13.997], [9.715, 1.976, 17.513]]}, "run_times": ["melt and quench of 2 cells with the learned potential PET-MAD, 64 runs (162 atoms): 2,402 to 5,779 s each on 4 vCPUs (AMD EPYC, Intel Xeon).", "r²SCAN relaxation, 122 runs (162 atoms): 155 to 1,559 s each on 16 vCPUs (AMD EPYC, Intel Xeon).", "HSE06 single point, 3 runs (162 atoms): 502 to 911 s each on 16 vCPUs (AMD EPYC, Intel Xeon)."]}